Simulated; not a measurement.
{"formula": "Rb2PdF4", "space_group": "P4/mmm", "property": "refractive index and optical absorption", "method": {"name": "r²SCAN by independent particles, moved to HSE06's gap, without excitons, local fields, phonons or spin–orbit coupling", "program": "dft", "known_error": "In our tests on 54 crystals with direct gaps over 1.2 eV, it missed the refractive index measured below the gap by 3% on average, while Abbe numbers were about a quarter too high, and absorption near the edge was often only half the measured."}, "notes": ["If this gap lies between the filled and the empty d levels of Pd, excitations within that shell can absorb light far below it.", "The onsets share the error of HSE06's gap. We have no test on such crystals, and in our tests on nine compounds of Pd, Pt or Ir without moments, none an oxide, fluoride or chloride, HSE06 missed the measured gap by 0.3 eV on average, either way.", "The remaining notes are on the crystal's structure and ground state.", "In our tests on compounds of Rh, Ir, Pd, Pt or Au with oxygen or a halogen, the gap in r²SCAN was typically 30 to 50% narrower than HSE06's, which may itself be too wide."], "values": {"refractive_index_at_long_wavelengths": 1.51, "electronic_permittivity": 2.28, "refractive_index_at_589_nm": 1.52, "refractive_index_at_589_nm_by_polarisation": {"across c": 1.53, "along c": 1.5}, "birefringence_at_long_wavelengths": 0.03, "birefringence_at_589_nm": 0.031, "abbe_number": 51, "onset_of_direct_absorption_at_1_per_μm_eV": 6.81, "onset_above_band_gap_eV": 2.97, "onset_of_direct_absorption_at_10_per_μm_eV": 6.94, "direct_absorption_at_589_nm_per_μm": 0, "efficiency_of_an_ideal_solar_cell_0.5_μm_thick_by_direct_absorption_percent": 0.0}, "structure": {"cell": {"a": 6.313, "c": 3.664}, "sites": [["Rb", "2e", 0, 0.5, 0.5], ["Pd", "1a", 0, 0, 0], ["F", "4j", 0.2207, 0.2207, 0]], "relaxed_in": "r²SCAN", "starting_structure": "a calculated one, made by putting other elements into a structure from the Materials Project or the Crystallography Open Database and relaxing it with the learned potential PET-OMat"}, "ground_state": {"method": "r²SCAN", "program": "dft", "energy_above_hull_meV_per_atom": 0, "magnetic_order": "none"}, "notes_on_the_results": {"notes": ["Every transition is moved up by 1.78 eV, which makes the least direct gap 3.86 eV, as in HSE06. The band gap in HSE06 is 3.83 eV, and without phonons nothing is absorbed between the two.", "The transition across r²SCAN's least direct gap, at A, is forbidden or nearly so: its Kane energy 2|p|²/m is under 0.01 eV. No transition at that point up to 3.0 eV higher has a mean Kane energy of 1 eV.", "Direct absorption that is under 1 per μm, but can still matter in a thick piece, begins at the least direct gap of 3.86 eV.", "Some polarisation reaches 1 per μm at 6.79 eV, and at 6.99 eV all of them do, a spread of 0.20 eV. By axis, it is first reached at 6.99 eV across c and 6.79 eV along c.", "Up to 11 eV, the mean ε₂, smoothed by 0.1 eV, has peaks of 3.5 at 7.3 eV and 7.0 at 8.1 eV."]}, "run_times": {"this_property": ["HSE06 single point (7 atoms, 64 k-points): 10 s on 16 vCPUs (AMD EPYC).", "r²SCAN single point with independent-particle optics (7 atoms, 128 k-points, 66 bands, k·p interpolation between the k-points): 35 s on 4 vCPUs (AMD EPYC).", "r²SCAN single point with independent-particle optics (7 atoms, 128 k-points, 1 k-point for the optics, 18 empty bands): 5 s on 4 vCPUs (AMD EPYC).", "Together these used 5.3 vCPU-minutes."]}}